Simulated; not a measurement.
{"formula": "Be2Ge2AsP3", "space_group": "C2", "property": "point defect", "of": {"defect": "C on As's site"}, "method": {"name": "HSE06 supercell at one k-point, with the atoms held where r²SCAN left them after a search in PBEsol, and corrected for its size", "program": "VASP 6.6.1, with our DFT code for the band gap and the permittivities, and pydefect 0.10.1 for the correction", "known_error": "Only two deep acceptors' levels were checked, which were 0.06 and 0.13 eV deeper than measured."}, "notes": ["Charges from +1 to −1 were calculated, in a supercell of 48 atoms whose images lie 9.8 Å apart. There, at one mean-value k-point, away from Γ, VASP relaxed eight defect structures with PBEsol, and then, with r²SCAN, the best at each charge that the defect held. A relaxation stops, often at its first step in the second functional, once it is predicted to gain under 4 meV more in the first or 8 meV in the second, and that gain is counted. One that runs out of steps may have up to 50 meV left. The size correction (after Kumagai and Oba) uses a static permittivity of 11.0 to 11.3 by axis.", "Only the nearest neighbours are listed, so longer bonds may be left out.", "A shallow level's depth isn't the hybrid's own, since the model takes its mass and permittivity from the study in r²SCAN."], "caution": "Some of these results are doubtful; see the notes after them.", "structure": {"cell": {"a": 11.739, "b": 5.235, "c": 5.241, "beta": 116.47}, "sites": [["Be", "4c", 0.1283, 0, 0.87], ["Ge", "4c", 0.1265, 0.513, 0.3815], ["As", "2a", 0, 0.2265, 0], ["P", "2b", 0, 0.7838, 0.5], ["P", "4c", 0.2499, 0.2571, 0.7739]], "relaxed_in": "r²SCAN", "starting_structure": "a calculated one from the Open Quantum Materials Database"}, "values": {"host_band_gap_eV": 1.48, "stable_charges": [0, -1], "transition_levels": [{"charges": "0/-1", "above_valence_band_eV": 0.04, "below_conduction_band_eV": 1.45, "kind": "shallow acceptor"}]}, "ground_state": {"method": "r²SCAN", "program": "our DFT code", "energy_above_hull_meV_per_atom": 4, "magnetic_order": "none"}, "notes_on_the_results": {"notes": ["VASP then ran HSE06 on two of the defect's structures and on the perfect cell, with the atoms held. Those are the states that were stable in r²SCAN or might become so, and the hybrid hasn't tested any other charge. The valence-band top is the perfect cell's highest level, moved by r²SCAN's step from its k-point to the true top, and the gap of 1.5 eV is HSE06's by our DFT code.", "As the Fermi level rises through the gap, the defect's charge goes from 0 to −1. (0/−1) is shallow: no deeper state of its hole was found, and a hydrogen-like model with a calculated band mass of 0.32 free-electron masses binds it by roughly 0.036 eV. No positive state was found to be stable in the gap.", "Counting from the valence-band top, the study from r²SCAN's energies, in the same gap, has (0/−1) shallow, about 0.036 eV from the valence-band top by a hydrogen-like model.", "At a charge of −1, it has 2 Be at 1.85 Å and 2 Ge at 1.99 Å, where As had 2 Be at 2.25 Å and 2 Ge at 2.41 Å.", "In HSE06 some of the charge is in a band at a charge of 0, so that state is left out.", "These further numbers aren't settled. A state at a charge of 0 isn't counted, since some of the charge is in a band. If it is counted, then by HSE06's own states, at 0 and −1, (0/−1) lies 0.21 eV above the valence-band top. The energy of so spread a hole depends on the cell. At its one k-point, the perfect crystal's highest filled level lies 0.19 eV below the valence-band top, and the hole gains up to 0.15 eV by exchange with itself.", "The remaining notes are on the crystal's structure and ground state.", "At its size, the gap in r²SCAN is typically 20 to 40% too narrow, by our tests, and can be under half the real one."]}, "run_times": {"this_property": ["Our DFT code, r²SCAN single point, 2 runs (8 atoms): 6 s (72 k-points) and 11 s (245 k-points) on 4 vCPUs (AMD EPYC).", "Our DFT code, HSE06 single point with band energies (8 atoms, 5×5×5 k-mesh, bands at 3 k-points): 60 s on 16 vCPUs (AMD EPYC).", "Our DFT code, r²SCAN single point with band energies (8 atoms, 128 k-points, bands at 4 k-points): 6 s on 4 vCPUs (AMD EPYC 9R45).", "Our DFT code, r²SCAN DFPT Γ-point phonons, permittivity and Born charges with their ground state (8 atoms, 147 k-points, 9×9×9 k-mesh for the density and further k-points of its own for the field's response): 51 s on 16 vCPUs (AMD EPYC).", "pydefect, finite-size charge corrections, 8 runs: 2 to 3 s each on 4 vCPUs, summing to 18 s.", "Its runs, timed or not, include those on the perfect crystal, and the semilocal search for the defect's structures."]}}